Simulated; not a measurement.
{"material": "amorphous Y₀.₉Al₀.₁O₁.₅ on GaAs", "family": "amorphous oxides melted in DFT on cubic channels", "design": {"channel": "GaAs", "host": "Y", "guest": "Al", "share": 0.1, "nitrogen": 0}, "what": "band alignment of amorphous Y₀.₉Al₀.₁O₁.₅ and GaAs(001), as the mean of 4 stacks", "method": "A stack is periodic, with two abrupt interfaces on GaAs(001), and has no native oxide, interlayer, hydrogen or fixed charge. Both of the channel's faces end in Ga. The insulator has just enough extra anions to take the electrons of the faces' cut bonds. The insulator was first melted and quenched between the faces by the learned potential PET-MAD. It was melted again by Langevin dynamics in r²SCAN (420 eV, Γ point, steps of 3 fs, every mass set to 25 u), for 3.6 ps at 4500 K, and cooled over 8.1 ps. The channel was held as the potential had left it, and its outer three planes were freed below 1100 K. Then r²SCAN relaxed it for up to about eight steps at one k-point, with the channel's inner planes held, and lined up the two sides by the potentials at their atoms. The insulator's edges are medians over 6 cells of the glass alone, which PET-MAD quenched and r²SCAN relaxed. They are from PBE0 with 1/ε∞ of exact exchange, in one snapshot of PET-MAD's zero-point and 300 K vibrations. The channel's edges are HSE06's at r²SCAN's lattice, with the valence edge raised as spin–orbit coupling raises r²SCAN's. The code is our DFT code, but for the channel's lattice and spin–orbit shift and the glass's ε∞, which are VASP's. The optical permittivity is from r²SCAN in VASP.", "check_against_measurements": {"summary": "This method failed its check, on eight pairs whose measured values were already known, all by internal photoemission in one group. The insulator's conduction edge over the channel's valence edge was 0.46 eV off about its mean miss (root mean square), where 0.35 was asked. The same stacks gave about 0.6 without the DFT melt, and one value for every pair would give 0.22. The edge lay 0.4 eV too low on silicon, on average, with ZrO₂'s 0.9 eV too low, and 0.4 eV too high on Ge and GaAs. Barriers for holes weren't scored. The channel's gap, which the barrier for electrons subtracts, is unchecked, as are the density, the permittivity and the bonds.", "properties": {}}, "caveats": ["The channel's faces keep much of the shape that the potential gave them. In trials, about three quarters of silicon's bonds to the insulator outlasted the DFT melt, and a third of Ge's and GaAs's. A silica-rich glass may melt only in part, as half or more of a silica layer's bonds outlasted it too.", "A stack has a gap if r²SCAN gives it over 0.3 eV at its one k-point. The others are averaged in, and the mean is unsound if they are the majority.", "By our own rule, a cell is partly crystallised if its cations' strongest Bragg peak is over half a perfect crystal's. Glassy ones have 0.15 to 0.4 of it, and some lie between.", "The hybrid's gaps of these glasses can miss those of real films by about 2 eV either way. Silica's is 9.9 eV against a measured 8.9 (Afanas'ev and Stesmans, 2000)."], "percent_of_stacks_with_a_gap": 100.0, "channel_gap_ev": 1.231, "values": {"electron_barrier_ev": 1.904, "hole_barrier_ev": 2.707, "insulator_gap_ev": 5.843, "density_g_cm3": 4.79, "optical_permittivity": 3.676}, "standard_errors_of_sampling": {"electron_barrier_ev": 0.137, "hole_barrier_ev": 0.081, "insulator_gap_ev": 0.128, "density_g_cm3": 0.037, "optical_permittivity": 0.026}, "standard_deviation_between_stacks_ev": 0.135, "with_the_glass_edges_from": {"r2scan": {"electron_barrier_ev": 1.3, "hole_barrier_ev": 1.589}, "hse06": {"electron_barrier_ev": 1.567, "hole_barrier_ev": 2.328}, "dielectric_dependent_pbe0_at_rest": {"electron_barrier_ev": 1.974, "hole_barrier_ev": 2.832}}, "partly_crystallised_but_counted_with_the_rest": {"stacks": "0 of 4", "cells_of_the_glass": "1 of 6"}, "without_the_dft_melt": {"electron_barrier_ev": 2.178, "hole_barrier_ev": 2.433}, "definitions": "The barrier for holes is the channel's valence edge less the insulator's, and that for electrons is the insulator's conduction edge less the channel's. By our own rule, the glass's valence edge passes over one filled level for every 20 anions, which in oxides usually puts it 0.2 to 0.7 eV under the highest, and with nitrogen can put it further. Its conduction edge passes over up to as many empty levels that are spread over fewer than ten atoms.", "run_times": ["r²SCAN and HSE06 on the channel's crystal in our DFT code (8 atoms): 46 s on 16 vCPUs (Intel Xeon).", "melt, quench and vibrations of the glass with PET-MAD, 6 runs (100 atoms): 1,407 to 1,757 s each on 4 vCPUs (AMD EPYC).", "r²SCAN relaxation of the glass in our DFT code, 6 runs (100 atoms): 154 to 314 s each on 16 vCPUs (AMD EPYC).", "levels of the glass in our DFT code, once with HSE06 and twice with dielectric-dependent PBE0, 6 runs (100 atoms): 286 to 358 s each on 16 vCPUs (AMD EPYC, Intel Xeon).", "melt and quench of the insulator on the channel with PET-MAD, 4 runs (225 atoms): 613 to 1,426 s each on 16 vCPUs (AMD EPYC, Intel Xeon).", "r²SCAN dynamics of the stack in our DFT code, 156 runs (225 atoms): 785 to 3,189 s each on 16 vCPUs (AMD EPYC, Intel Xeon).", "r²SCAN relaxation of the stack in our DFT code, 8 runs (225 atoms): 186 to 390 s each on 16 vCPUs (AMD EPYC, Intel Xeon)."]}